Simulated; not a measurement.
{"formula": "Na2CrCl4", "space_group": "P2_1/c", "property": "band gap", "method": {"name": "HSE06, without phonons or spin–orbit coupling", "program": "dft", "known_error": "In our tests on 44 magnetic insulators of 3d metals, HSE06 missed the measured gap, mostly an edge of absorption, by 0.7 eV on average, and was usually too wide."}, "notes": ["Whether the gap is direct is judged in the zone of the magnetic cell, which is twice as large as the crystal's primitive cell and folds its bands.", "Excitations within a partly filled d shell can absorb light far below this gap.", "The remaining notes are on the crystal's structure and ground state.", "r²SCAN+U can choose the wrong magnetic order, or give one to a crystal that really has none."], "structure": {"cell": {"a": 3.948, "b": 11.529, "c": 6.939, "beta": 92.33}, "sites": [["Na", "4e", 0.4845, 0.1816, 0.5941], ["Cr", "2a", 0, 0, 0], ["Cl", "4e", 0.0106, 0.6963, 0.6158], ["Cl", "4e", 0.44, 0.0473, 0.2421]], "relaxed_in": "r²SCAN+U (U = 1 eV on Cr)", "starting_structure": "a measured one from the Crystallography Open Database"}, "values": {"band_gap_eV": 3.48, "gap_type": "direct", "least_direct_gap_eV": 3.48, "sizes_of_the_largest_moments_within_atomic_spheres_μB": {"Cr": 3.47}}, "ground_state": {"method": "r²SCAN+U", "program": "dft", "energy_above_hull_meV_per_atom": 4, "band_gap_eV": 1.82, "magnetic_order": "antiferromagnetic"}, "run_times": {"this_property": ["HSE06 single point with band energies (28 atoms, 12 k-points, bands at 6 k-points, spin-polarised): 50 s on 32 vCPUs (AMD EPYC)."]}}